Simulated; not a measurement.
{"formula": "Fe3Co", "space_group": "P4/nmm", "property": "optical response and colour of a metal", "method": {"name": "r²SCAN", "program": "dft", "known_error": "In our tests on 21 metals, its reflectance near 633 nm missed the measured one by 4 percentage points in the median, but by 19 to 28 in copper, TiN and AuAl₂, and in an earlier test by 38 in VN."}, "notes": ["The spectrum is that of independent particles, without local fields or spin–orbit coupling. The free electrons' damping isn't calculated, but taken as 0.1 eV. The transitions between bands are smeared by 0.1 eV, and their lifetimes, which would smooth peaks and dips, are left out.", "A reflectance is a flat surface's at normal incidence, and the colour is that of its mirror reflection in daylight. They and ε are means over polarisations. The film is free-standing and has that mean ε, and the sunlight is AM1.5G. The sphere is far smaller than the wavelength, and a value for a range is a mean over photon energy. The dip is the lowest clear local minimum from 390 to 750 nm, and its place is only rough.", "These are the figures of the magnetic order that is given, and can change much with that order. The plasma energy and colour can be far off if the moments are false.", "The lowest plasmon is taken as the first energy at which ε₁ rises through zero with an ε₂ under 2, or under 5 if that zero is sharp. The strongest peak of energy loss can lie far higher.", "The remaining notes are on the crystal's structure and ground state.", "r²SCAN puts the magnetic metals Cr, Fe and Co too low in energy beside many of their compounds, so one that has been made can seem unstable, most of all where that element is among its competing phases.", "r²SCAN can give a metal moments that are too large, or that the real one lacks, and can choose the wrong order."], "caution": "The crystal's structure or ground state is in some doubt; see the notes after the results.", "structure": {"origin_choice": 2, "cell": {"a": 2.839, "c": 11.459}, "sites": [["Fe", "2c", 0.25, 0.25, 0.0632], ["Fe", "2c", 0.25, 0.25, 0.3173], ["Fe", "2c", 0.25, 0.25, 0.8112], ["Co", "2c", 0.25, 0.25, 0.5605]], "relaxed_in": "r²SCAN", "starting_structure": "a calculated one from the Alexandria database"}, "values": {"unscreened_plasma_energy_of_free_electrons_eV": 6.28, "least_unscreened_plasma_energy_over_polarisations_eV": 6.12, "polarisation_of_plasmon_and_onset": "none, as they are those of the mean ε", "lowest_plasmon_eV": 7.02, "interband_onset_eV": null, "reflectance_percent": {"450 nm": 51, "550 nm": 53, "633 nm": 54, "650 nm": 55}, "permittivity_at_633_nm": {"ε1": -2.3, "ε2": 18}, "dip_in_reflectance": {"wavelength_nm": 440, "reflectance_percent": 50}, "interband_ε2": {"0.5 eV": 44, "0.75 eV": 28, "1 eV": 30, "1.25 eV": 23, "1.5 eV": 19, "2 eV": 17, "3 eV": 16, "5 eV": 5.3}, "plasmonic_quality_−ε1/ε2_at_633_nm": 0.13, "colour_CIELAB": {"L*": 78, "a*": 0, "b*": 2, "C*": 2}, "sunlight_absorbed_by_an_opaque_piece_percent": 37, "daylight_through_a_10_nm_film_percent": 25, "width_of_hyperbolic_range_eV": 0.0, "absorption_of_a_small_sphere_in_water_um2_per_um3": {"400 to 700 nm": 15, "700 to 1350 nm": 5.5}, "mean_interband_ε2_from_800_to_2500_nm": 27}, "ground_state": {"method": "r²SCAN", "program": "dft", "energy_above_hull_meV_per_atom": 55, "magnetic_order": "ferromagnetic"}, "notes_on_the_results": {"notes": ["The free electrons' plasma energy is 6.28 eV (6.4 across c and 6.1 along c). The mean ε₁ first rises through zero at 2.85 eV, but with an ε₂ of 16 that is too damped to count as a plasmon. The lowest zero that is sharp, or has little loss, is the plasmon at 7.02 eV. By axis, the lowest plasmons are: 7.04 eV across c and none under 8 eV (a zero at 2.55 eV is too damped) along c.", "Up to 8 eV, the mean ε₂ of the transitions between bands has a local peak of 5.9 at 7.7 eV. It is already over 1 at 0.3 eV, the lowest energy that is looked at, so no onset is given. A clear window, in which it stays under 1 just above the plasmon, is looked for only where the plasmon lies under 5 eV.", "At 633 nm, depending on the polarisation, it reflects 55% across c and 53% along c, a contrast of 3 points by the unrounded values.", "The absorption of a small sphere of it in water has no strong, clear peak between 0.5 and 5 eV, but rises to 88 μm² per μm³ by 5 eV. The sphere's plasmon needs ε₁ near −3.5 and a small ε₂.", "From 2.55 eV to 3.03 eV, ε₁ is negative for one polarisation and positive for another, and that is the widest of several such stretches. But to count as hyperbolic it has to be larger in size than ε₂ in both, and no such range is 0.05 eV wide. Within that stretch it comes nearest at 2.77 eV, where ε is −0.84 + 16i across c and 0.91 + 16i along c.", "The remaining notes are on the crystal's structure and ground state.", "Another structure of this formula, one from the Materials Project in space group P4/mmm, lies 50 meV per atom below the crystal."]}, "run_times": {"this_property": ["r²SCAN single point with independent-particle optics (8 atoms, 864 k-points, 432-point k-mesh for the optics, 149 bands, k·p interpolation between the k-points, spin-polarised): 4.1 min on 4 vCPUs (AMD EPYC)."]}}